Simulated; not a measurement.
{"subject": "Segregation of Zn in place of Al to the Σ3 (112)[1-10] symmetric tilt boundary of NiAl (CsCl type)", "series": ["Guests in place of Al at the Σ3 (112)[1-10] symmetric tilt boundary of NiAl (CsCl type), in which the guest changes", "Zn in place of Al at the grain boundaries of NiAl (CsCl type), in which the boundary changes"], "method": "Plane-wave PAW r²SCAN, at a cutoff of 480 eV, with no spin–orbit coupling, zero-point energy or entropy. The periodic cell has 176 sites and one guest for every 0.80 nm² of the boundary, 9.5 Å from its images. Its size is fixed, and its second boundary, whose atoms are held, is 13.0 Å away. The learned potential PET-MAD proposed forms at the boundary from 33 starts. r²SCAN relaxed 4 of those forms, mostly the likeliest to be lowest. The perfect crystal, in a cell of 128 sites, was searched likewise. Throughout, the perfect crystal included, the guest replaces one Al atom. It may prefer another sort of site, which isn't compared here. A guest beside a vacancy wasn't tried, and a large one may lie lower there. Relaxations ran to 0.015 eV/Å, looser than the program's default, on 5 k-points with a Gaussian smearing of 0.25 eV. Each energy is a single point on 29 k-points, at a smearing of 0.15 eV, with a search for lower electronic states, extrapolated to no smearing. In those the program solves a few k-points and interpolates to the rest, which isn't its default, and the search's trials take a coarser mesh. The other cells' meshes are about as dense. The other methods are such single points on r²SCAN's lowest structures, scaled to their own volume of NiAl: PBEsol (360 eV, lengths × 0.9993) and RPBE (360 eV, lengths × 1.0186). Neighbours are an element's atoms up to 1.25 times as far as its nearest. A Bader charge is left out where the program warned that the basins are ill-defined. A segregation energy is a form's energy less that of the guest's lowest form in the perfect crystal, so a negative one means that the boundary binds it. Whether the guest would dissolve or precipitate isn't tested.", "known_errors": "In our tests on 6 cases in conducting compounds, twice the area moved the lowest segregation energy by 0.03 eV on average (3% of the mean size, and at most 0.05 eV), and the change in the work of separation by 0.02 eV on average (2% of the mean size, and at most 0.03 eV). Harder searches on other potentials found a form over 0.05 eV lower, in the bulk or at the boundary, in 1 of 20 random cases, and on the faces in 1 of 20. The wider cells were of NiAl, RuAl and TiN, the searches were in those, ZrN and TaN, and neither had a silicide or an antisite.", "lab_check": "Too few measurements could be compared to pass or fail our segregation energies in conducting compounds. Against the only one, a loosely measured free energy in NiAl, r²SCAN bound the guest too strongly, by 438% of the measured size.", "clean_boundary": {"method": "r²SCAN", "crystal": "CsCl type", "sigma": 3, "disorientation_deg": 60.0, "energy_J_m2": 0.427, "excess_volume_A": 0.12, "work_of_separation_J_m2": 3.9, "roomiest_hole_radius_A": 1.81, "roomiest_hole_radius_in_the_bulk_A": 1.6, "repeat_in_coincidence_cells": 1, "found_by": "A search of 1,011 trials on interatomic potentials, ranked by the learned PET-MAD, varied the grains' slide, the boundary's number of atoms and its repeat, at the crystal's composition. r²SCAN relaxed the lowest candidates, and this is the lowest of those that ended soundly, or the simplest that ties with it."}, "in_the_perfect_crystal": [{"form": "in place of Al", "r²SCAN": {"site_without_the_guest": {"neighbours": "8 Ni at a mean 2.48 Å and 6 Al at a mean 2.86 Å", "Voronoi_volume_A3": 11.7}, "guest_to_neighbours_A": {"Ni": [2.5, 2.5, 2.5, 2.5, 2.5, 2.5, 2.5, 2.5], "Al": [2.85, 2.85, 2.85, 2.85, 2.85, 2.85]}, "guest_Voronoi_volume_A3": 11.9, "largest_move_of_the_host_A": 0.02, "guest_Bader_charge_e": 0.15}}], "at_the_boundary": [{"form": "in place of Al, 1.3 Å from the plane", "such_places_per_nm2": 9.96, "r²SCAN": {"site_without_the_guest": {"neighbours": "7 Ni at a mean 2.48 Å and 6 Al at a mean 2.82 Å", "Voronoi_volume_A3": 12.1}, "guest_to_neighbours_A": {"Ni": [2.46, 2.46, 2.47, 2.47, 2.55, 2.59, 2.59], "Al": [2.54, 2.78, 2.82, 2.82, 2.9, 2.9]}, "guest_Voronoi_volume_A3": 12.2, "largest_move_of_the_host_A": 0.06, "guest_Bader_charge_e": -0.02, "segregation_energy_eV": -0.19}}, {"form": "in place of Al, 3.6 Å from the plane", "such_places_per_nm2": 9.96, "r²SCAN": {"site_without_the_guest": {"neighbours": "8 Ni at a mean 2.48 Å and 6 Al at a mean 2.86 Å", "Voronoi_volume_A3": 11.7}, "guest_to_neighbours_A": {"Ni": [2.49, 2.49, 2.5, 2.5, 2.5, 2.52, 2.52, 2.52], "Al": [2.76, 2.85, 2.85, 2.85, 2.85, 2.86]}, "guest_Voronoi_volume_A3": 11.9, "largest_move_of_the_host_A": 0.04, "segregation_energy_eV": 0.01}}, {"form": "in place of Al, 2.4 Å from the plane (the tightest site)", "such_places_per_nm2": 9.96, "r²SCAN": {"site_without_the_guest": {"neighbours": "8 Ni at a mean 2.48 Å and 6 Al at a mean 2.86 Å", "Voronoi_volume_A3": 11.7}, "guest_to_neighbours_A": {"Ni": [2.48, 2.48, 2.5, 2.51, 2.52, 2.52, 2.52, 2.55], "Al": [2.81, 2.81, 2.84, 2.86, 2.86, 2.9]}, "guest_Voronoi_volume_A3": 12.0, "largest_move_of_the_host_A": 0.04, "segregation_energy_eV": 0.01}}, {"form": "in place of Al, on the plane (the roomiest site)", "such_places_per_nm2": 4.98, "r²SCAN": {"site_without_the_guest": {"neighbours": "8 Ni at a mean 2.51 Å and 6 Al at a mean 2.91 Å", "Voronoi_volume_A3": 12.3}, "guest_to_neighbours_A": {"Ni": [2.5, 2.5, 2.53, 2.53, 2.56, 2.57, 2.57, 2.57], "Al": [2.89, 2.89, 2.89, 2.89, 2.9, 2.9]}, "guest_Voronoi_volume_A3": 12.6, "largest_move_of_the_host_A": 0.04, "segregation_energy_eV": 0.03}}], "lowest_form": {"segregation_energy_eV": {"r²SCAN": -0.19, "PBEsol": -0.19, "RPBE": -0.17}, "agreement": "The methods agree on the sign. In r²SCAN, PBEsol and RPBE the boundary binds the guest. They span 0.02 eV, or 11% of the largest."}, "cohesion": {"method": "The cell is parted at a weak cut, though not the weakest, by 13 Å of vacuum, with a dipole correction, and relaxed. The change in the work of separation is the guest's energy on the faces less that in its lowest form at the boundary (Rice and Wang's measure), so a positive one strengthens it and a negative one embrittles it. This is ideal brittle parting, with no plasticity, and it matters only as far as the guest gathers there. r²SCAN relaxed 3 of the potential's forms on the faces.", "lab_check": "Too few measurements could be compared to pass or fail our changes to cohesion in conducting compounds. r²SCAN had the right sign for 0 of 2 guests that mechanical tests find to strengthen NiAl's boundaries, or for 2 of 2 with the guest left where the cut finds it. No other compound was checked.", "with_the_guest_in_its_lowest_form_on_or_just_under_either_face": {"form": "in place of Al, in the outermost plane of a face that ends in Al and Ni", "r²SCAN": {"site_without_the_guest": {"neighbours": "5 Ni at a mean 2.47 Å and 3 Al at a mean 2.81 Å"}, "guest_to_neighbours_A": {"Ni": [2.44, 2.46, 2.48, 2.48, 2.58], "Al": [2.77, 2.77, 2.86]}, "largest_move_of_the_host_A": 0.05, "guest_Bader_charge_e": 0.11, "change_in_work_function_eV": -0.04, "segregation_energy_eV": -0.36}, "change_in_work_of_separation_eV_per_guest": {"r²SCAN": -0.16, "PBEsol": -0.12, "RPBE": -0.26}, "at_this_coverage": {"r²SCAN": {"J_m2": -0.03, "percent_of_the_clean_work": -0.8}}, "agreement": "The methods agree on the sign. In r²SCAN, PBEsol and RPBE it lowers the work of this parting, which may not be the easiest. They span 0.14 eV, or 54% of the largest."}, "with_the_guest_left_where_that_cut_finds_it": "the same form"}, "structure": {"about": "The lowest form at the boundary, relaxed in r²SCAN, in Å, from the guest outwards. The boundary is normal to z.", "cell": [[8.1, 4.96, 0.0], [-8.1, 4.96, 0.0], [0.0, 0.0, 25.951]], "atoms": "Zn 0.00 0.00 0.00; Ni -2.04 0.83 -1.08; Ni 2.05 0.83 -1.08; Ni 0.00 -2.47 0.03; Ni 0.00 -0.86 -2.32; Al 0.00 -0.03 2.54; Ni 0.00 2.55 0.04; Ni 2.06 -0.86 1.30; Ni -2.07 -0.86 1.30; Al 0.00 1.63 -2.25; Al -2.01 -1.65 -1.09; Al 2.02 -1.65 -1.09; Al 2.03 1.63 1.28; Al -2.03 1.63 1.28; Ni 0.00 2.48 2.55; Ni 0.00 -2.48 2.55; Al -2.03 -0.02 -3.44; Al 2.03 -0.02 -3.44; Al 0.00 -3.32 -2.27; Al -2.03 3.30 -1.09; Al 2.03 3.30 -1.09; Al -4.05 0.00 -0.02; Al 4.05 0.00 -0.02; Al -2.02 -3.33 1.29; Al 2.02 -3.33 1.29; Ni -2.02 0.81 3.63; Ni 2.02 0.81 3.63; Al 2.02 -1.68 3.67; Al -2.03 -1.68 3.67; Ni 0.00 0.80 -4.59; Ni -2.02 2.45 -3.44; Ni 2.02 2.45 -3.44; Ni 0.00 4.10 -2.29; Ni -2.02 -2.50 -3.44; Ni 2.03 -2.50 -3.44; Ni -4.05 -0.85 -2.29; Ni 4.05 -0.85 -2.29; Ni -4.05 -2.45 0.03; Ni 4.05 -2.45 0.03; Al 4.05 -0.02 2.60; Al -4.05 -0.02 2.60; Al 0.00 -1.68 -4.62; Al -4.05 1.64 -2.27; Al 4.05 1.64 -2.27; Ni 0.00 -0.86 4.86; Al 0.00 -4.95 -0.02; Al 0.00 1.62 4.84; Al 2.02 3.28 3.67; Al -2.02 3.28 3.67; Ni 4.05 -2.47 2.55; Ni -4.05 -2.47 2.55; Al 0.00 4.93 2.59; Al 0.00 3.28 -4.62; Al 0.00 -3.33 4.85; Ni -4.05 0.80 -4.59; Ni 4.05 0.80 -4.59; Ni 0.00 -4.17 -4.59; Ni -2.03 -0.83 -5.80; Ni 2.03 -0.83 -5.80; Ni -6.07 0.83 -1.07; Ni 6.08 0.83 -1.07; Ni 6.08 -0.85 1.29; Ni -6.08 -0.85 1.29; Al -2.02 1.64 -5.77; Al 2.03 1.64 -5.77; Al -2.02 -0.03 6.01; Al 2.02 -0.03 6.01; Ni 0.00 4.09 4.87; Al -4.05 -1.68 -4.62; Al 4.05 -1.68 -4.62; Ni 4.05 -0.87 4.87; Ni -4.05 -0.87 4.87; Al 4.05 1.63 4.85; Al -4.05 1.63 4.85; Ni -2.02 2.44 6.02; Ni 2.02 2.44 6.02; Ni -2.03 -2.52 6.02; Ni 2.03 -2.52 6.02; Al 0.00 -0.01 -6.96; Al -2.02 -3.32 -5.77; Al 2.03 -3.32 -5.77; Al -6.07 -0.02 -3.43; Al 6.08 -0.02 -3.43; Ni 6.08 0.81 3.64; Ni -6.08 0.81 3.64; Ni 0.00 0.79 7.17; Ni 0.00 2.47 -6.95; Ni 0.00 -2.49 -6.95; Al 0.00 -1.68 7.19; Al 0.00 3.27 7.20; Al -4.05 -0.01 -6.96; Al 4.05 -0.01 -6.96; Ni -4.05 0.78 7.17; Ni 4.05 0.78 7.17; Ni 0.00 -4.17 7.17; Ni -2.02 0.83 -8.10; Ni 2.03 0.83 -8.10; Ni -4.05 2.47 -6.95; Ni 4.05 2.47 -6.95; Al 4.05 -1.69 7.20; Al -4.05 -1.69 7.20; Ni -6.08 -0.83 -5.80; Ni 6.08 -0.83 -5.80; Al 0.00 4.95 -6.96; Al -2.03 -1.67 -8.12; Al 2.03 -1.67 -8.12; Al 6.08 -0.03 6.01; Al -6.08 -0.03 6.01; Ni 2.02 -0.84 8.38; Ni -2.02 -0.84 8.38; Al -2.02 1.64 8.35; Al 2.02 1.64 8.35; Al -2.02 3.29 -8.12; Al 2.02 3.29 -8.12; Al 2.03 -3.32 8.35; Al -2.03 -3.32 8.35; Ni 0.00 -0.85 -9.33; Al 0.00 1.64 -9.30; Al 0.00 -0.02 9.54; Ni 0.00 2.47 9.53; Ni 0.00 -2.49 9.53; Al 0.00 -3.32 -9.30; Ni -6.07 0.83 -8.10; Ni 6.08 0.83 -8.10; Ni 0.00 4.11 -9.33; Ni -4.05 -0.85 -9.33; Ni 4.05 -0.85 -9.33; Al -4.05 1.64 -9.30; Al 4.05 1.64 -9.30; Al -4.05 -0.02 9.54; Al 4.05 -0.02 9.54; Ni 6.07 -0.84 8.38; Ni -6.08 -0.84 8.38; Al -2.02 -0.02 -10.38; Al 2.03 -0.02 -10.38; Ni 4.05 2.47 9.53; Ni -4.05 2.46 9.53; Al 0.00 4.94 9.54; Ni -2.02 2.42 -10.43; Ni 2.03 2.42 -10.43; Ni -2.02 0.82 10.68; Ni 2.03 0.82 10.68; Ni -2.02 -2.54 -10.43; Ni 2.03 -2.54 -10.43; Al -2.02 -1.68 10.70; Al 2.03 -1.68 10.70; Al -2.02 3.28 10.70; Al 2.03 3.28 10.70; Ni 0.00 0.82 -11.69; Al 0.00 -1.67 -11.69; Ni 0.00 -0.86 11.91; Al 0.00 1.63 11.88; Al -6.07 -0.02 -10.38; Al 6.08 -0.02 -10.38; Al 0.00 3.29 -11.69; Ni -6.07 0.82 10.68; Ni 6.07 0.82 10.68; Al 0.00 -3.33 11.88; Ni -4.05 0.82 -11.69; Ni 4.05 0.82 -11.69; Ni 0.00 -4.14 -11.69; Al -4.05 -1.67 -11.69; Al 4.05 -1.67 -11.69; Ni 0.00 4.10 11.91; Ni -4.05 -0.86 11.91; Ni 4.05 -0.86 11.91; Al -4.05 1.63 11.88; Al 4.05 1.63 11.88; Al -2.02 -0.02 12.96; Al 2.03 -0.02 12.96; Ni -2.02 2.42 -12.95; Ni 2.03 2.42 -12.95; Ni -2.02 -2.54 -12.95; Ni 2.03 -2.54 -12.95; Al -6.07 -0.02 12.96; Al 6.08 -0.02 12.96"}, "run_times": ["relaxations with the learned potential PET-MAD, which propose the guest's sites, 3 runs (128 to 176 atoms): 46 to 153 s each on 16 vCPUs (AMD EPYC, Intel Xeon).", "r²SCAN relaxation, 9 runs (128 to 176 atoms): 86 to 403 s each on 8 vCPUs (AMD EPYC, Intel Xeon).", "r²SCAN single point, with a search for lower electronic states, in the DFT code, 9 runs (128 to 176 atoms): 30 to 70 s each on one H200.", "PBEsol stresses of the perfect crystal, for its lattice, in the DFT code (2 atoms): 5 s on 16 vCPUs (AMD EPYC).", "PBEsol single point, with a search for lower electronic states, in the DFT code, 3 runs (128 to 176 atoms): 21 to 29 s each on one H200.", "PBEsol single point, with a search for lower electronic states, in the DFT code, 3 runs (128 to 176 atoms): 56 to 456 s each on 16 vCPUs (AMD EPYC).", "RPBE stresses of the perfect crystal, for its lattice, in the DFT code (2 atoms): 7 s on 16 vCPUs (AMD EPYC).", "RPBE single point, with a search for lower electronic states, in the DFT code, 2 runs (128 to 176 atoms): 23 to 27 s each on one H100.", "RPBE single point, with a search for lower electronic states, in the DFT code, 3 runs (128 to 176 atoms): 88 to 394 s each on 16 vCPUs (AMD EPYC).", "r²SCAN relaxation, 4 runs (176 atoms): 11 to 19 s each on one H200.", "RPBE single point, with a search for lower electronic states, in the DFT code (176 atoms): 28 s on one H200."]}